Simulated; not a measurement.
{"formula": "CrVO3", "space_group": "R3c", "property": "lattice thermal conductivity", "of": {"temperature_K": 600}, "method": {"name": "the phonons' Boltzmann equation with three-phonon, four-phonon and isotope scattering but none by spins, and wave-like tunnelling between branches, on forces from r²SCAN+U", "program": "The DFT code, phono3py 4.13 and FourPhonon 1.3, with our own scripts for the force constants", "known_error": "In our test of r²SCAN near 300 K on 44 crystals that are bonded in three dimensions, it lay typically 13% above single crystals' measured values and 50% above polycrystals', and one in ten was off by a factor of 2. None of those was a metal or a magnet, or held hydrogen."}, "notes": ["The conductivity is a mean over directions, for the perfect lattice as it is at 0 K, whether or not that survives to this temperature.", "The force constants were fitted to the forces in 142 randomly displaced supercells, with Born charges found by perturbation theory with PBEsol+U, on the crystal as relaxed in that, with a U of 2.8 eV on Cr and 2.4 eV on V.", "The forces are those of the antiferromagnetic state that was calculated, at 0 K. Heat that the spins carry is left out, and so is their scattering of phonons. That scattering would lower the lattice's part, above all where the spins are disordered. In our test at 300 K, MnF₂, MnO and MnTe, and NiO and Fe₂O₃ with a U, came out at 0.7 to 1.4 times their measured conductivities, but Cr₂O₃ at 3.4 times.", "The strongest bonds set the cubic forces' share, which says little of a loosely held atom.", "The carriers' medians are weighted by the heat that each mode carries, and that of the free path needn't be the product of the other two. These medians follow whichever modes still carry the heat, so more scattering can raise them.", "Branches are counted from the lowest at each wavevector.", "The phonons' mesh has 1,089 wavevectors, and a listed mode's share of the heat is that of all its equivalent wavevectors together. The modes nearest Γ also stand for the longer waves that the mesh misses, so their shares, and those of the lowest frequencies, depend on the mesh.", "Tunnelling between branches is in the conductivity, and is left out of the shares of the heat and of the medians.", "The crystal is taken as perfectly ordered, and any mixing of its elements on one kind of site, as in a solid solution, would usually lower the conductivity, and greatly if their masses differ widely.", "The heat capacity and the diffusivity too are the vibrations' alone.", "Wavevectors q are in the reciprocal axes of the conventional cell.", "The remaining notes are on the crystal's structure and ground state.", "In our tests on oxides, the gap in r²SCAN with a U missed measured ones by 0.5 eV on average, and was about as often too wide as too narrow.", "r²SCAN+U can choose the wrong magnetic order, or give one to a crystal that really has none."], "caution": "The crystal's structure or ground state is in some doubt; see the notes after the results.", "structure": {"cell": {"a": 4.991, "c": 13.795}, "sites": [["Cr", "6a", 0, 0, 0], ["V", "6a", 0, 0, 0.1975], ["O", "18b", 0.0052, 0.3093, 0.0968]], "relaxed_in": "r²SCAN+U (U = 1 eV on Cr and 1 eV on V)", "starting_structure": "a calculated one from the Materials Project"}, "values": {"conductivity_W_per_m_K": 13, "conductivity_by_axis_W_per_m_K": {"a": 12, "b": 12, "c": 13}, "isotopically_pure_conductivity_W_per_m_K": 13, "conductivity_in_100_nm_grains_W_per_m_K": 8.9, "conductivity_by_axis_within_one_100_nm_grain_W_per_m_K": {"a": 8.6, "b": 8.6, "c": 9.5}, "frequency_below_which_heat_is_carried_in_100_nm_grains_cm-1": {"50%": 149, "90%": 301}, "percent_of_heat_by_the_lowest_three_branches_in_100_nm_grains": 70, "lattice_thermal_diffusivity_mm2_per_s": 3.3, "isochoric_heat_capacity_MJ_per_m3_K": 3.83, "heat_carriers": {"median_free_path_nm": 23, "median_speed_km_per_s": 4.3, "median_lifetime_ps": 4.3, "percent_of_heat_capacity_that_carries_half_the_heat": 1.2}, "frequency_below_which_heat_is_carried_cm-1": {"50%": 119, "90%": 277}, "percent_of_heat_by_frequency_cm-1": {"0 to 50": 14, "50 to 100": 28, "100 to 150": 21, "150 to 200": 15, "200 to 250": 7, "250 to 300": 8, "300 to 350": 3, "over 350": 4}, "percent_of_heat_by_branch": {"1": 32, "2": 20, "3": 26, "4": 3, "5": 2, "6": 2, "7 to 30": 15}, "modes_that_carry_the_most_heat": [{"branch": 3, "at": "q = (1/11, 0, 0)", "equivalent_wavevectors": 6, "frequency_cm-1": 59, "speed_km_per_s": 8.3, "lifetime_ps": 28, "percent_of_heat": 6.1}, {"branch": 1, "at": "q = (1/11, 0, 0)", "equivalent_wavevectors": 6, "frequency_cm-1": 33, "speed_km_per_s": 4.7, "lifetime_ps": 60, "percent_of_heat": 4.1}, {"branch": 1, "at": "q = (1/11, 0, 1/3)", "equivalent_wavevectors": 6, "frequency_cm-1": 45, "speed_km_per_s": 4.2, "lifetime_ps": 64, "percent_of_heat": 3.5}, {"branch": 3, "at": "q = (0, 0, 1/3)", "equivalent_wavevectors": 2, "frequency_cm-1": 66, "speed_km_per_s": 8.1, "lifetime_ps": 32, "percent_of_heat": 2.9}, {"branch": 1, "at": "q = (0, 1/11, 1/3)", "equivalent_wavevectors": 6, "frequency_cm-1": 45, "speed_km_per_s": 4.3, "lifetime_ps": 46, "percent_of_heat": 2.7}, {"branch": 3, "at": "q = (1/11, 0, 1/3)", "equivalent_wavevectors": 6, "frequency_cm-1": 90, "speed_km_per_s": 8.2, "lifetime_ps": 7.6, "percent_of_heat": 1.6}, {"branch": 1, "at": "q = (1/11, 1/11, 1/3)", "equivalent_wavevectors": 12, "frequency_cm-1": 62, "speed_km_per_s": 4.3, "lifetime_ps": 18, "percent_of_heat": 1.6}, {"branch": 3, "at": "q = (1/11, 1/11, 0)", "equivalent_wavevectors": 6, "frequency_cm-1": 102, "speed_km_per_s": 8.2, "lifetime_ps": 9.3, "percent_of_heat": 1.6}], "heat_capacity_weighted_anharmonic_linewidth_percent_of_frequency": 1.7, "cubic_forces_at_classical_thermal_displacements_percent_of_harmonic": 20, "four_phonon_percent_of_heat_carrying_phonons_scattering": 5, "tunnelling_percent_of_conductivity": 4}, "ground_state": {"method": "r²SCAN+U", "program": "dft", "energy_above_hull_meV_per_atom": 8, "magnetic_order": "antiferromagnetic", "kind_of_order_is_decided_in_this_method": false}, "notes_on_the_results": {"notes": ["The conductivity would be 5% higher without four-phonon scattering, and 1% higher in the relaxation-time approximation.", "Our own correction for the longest sound waves, which phono3py's mesh samples poorly, gives 11% of the conductivity.", "The grains' walls are taken to scatter every phonon. The conductivity in grains includes 0.53 W/(m K) of tunnelling, which was calculated again with the walls' scattering added to the modes' widths. The values by axis within one grain include tunnelling.", "Tunnelling isn't calculated again for the mean values without four-phonon scattering and with one isotope of each element, but is held at 0.53 W/(m K).", "By the fitted force constants, the lowest optical mode at Γ is 236 cm⁻¹, moving the atoms mostly along c, with 55% of its kinetic energy on V and 43% on Cr; and the lowest mode of the waves that double the cell, at q = (0, 1/2, 1), is 144 cm⁻¹, with 42% of its kinetic energy on V, 32% on Cr and 26% on O. A mode can be low because its atoms are heavy, so these shares needn't show which atom is held most loosely.", "A separate calculation of its harmonic spectrum, by frozen waves, found no imaginary mode at its own wavevectors.", "The remaining notes are on the crystal's structure and ground state.", "The magnetic order is undecided, since the runs disagree on how the lowest states rank.", "In rougher runs, whose k-points may differ, another magnetic order lies only 1.3 meV per Cr or V atom below the one that is given, and has a gap in r²SCAN+U that is about 0.7 eV narrower."]}, "run_times": {"this_property": ["Drawing of randomly displaced supercells: 2 s on 4 vCPUs (Intel Xeon).", "r²SCAN+U single point, 65 runs (spin-polarised): from 29 s (30 atoms, 18 k-points) to 8.3 min (50 atoms, 12 k-points) on 4 vCPUs, summing to 1.8 h.", "r²SCAN+U single point, 80 runs (spin-polarised): from 14 s (30 atoms, 18 k-points) to 2.2 min (50 atoms, 18 k-points) on 16 vCPUs, summing to 47 min.", "r²SCAN+U single point (30 atoms, 60 k-points, spin-polarised): 5 s on one H100 GPU.", "PBEsol+U single point, 5 runs (10 atoms, spin-polarised): from 4 s (108 k-points) to 18 s (432 k-points) on 4 vCPUs, summing to 43 s.", "PBEsol+U search for the lowest filling of the orbitals, 2 runs (10 atoms, 3×3×3 k-mesh, spin-polarised, light settings): 4 to 20 s each on 4 vCPUs.", "PBEsol+U relaxation (10 atoms, 108 k-points, spin-polarised, 6 steps): 10 s on 4 vCPUs (AMD EPYC 9R45).", "PBEsol+U single point with band energies, 4 runs (10 atoms, 432 k-points, spin-polarised): from 16 s (bands at 114 k-points) to 50 s (bands at 142 k-points) on 4 vCPUs, summing to 2.2 min.", "PBEsol+U DFPT permittivity and Born charges with their ground state (10 atoms, 196 k-points, 256-point k-mesh for the field's response in a reduced basis, 840-point k-mesh for the sum of the electric susceptibility, spin-polarised): 1.8 min on one H100 GPU.", "phono3py and FourPhonon, phonon Boltzmann transport with three-phonon scattering and randomly sampled four-phonon processes, after a fit of force constants to given forces (10 atoms, 1,089 three-phonon q-points): 4.3 min on 16 vCPUs (AMD EPYC).", "Together these used 21 vCPU-hours and 1.9 min of an H100."]}}